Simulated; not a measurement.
{"formula": "LiBO2", "space_group": "I-42d", "property": "point defect", "of": {"defect": "Gd on Li's site"}, "method": {"name": "HSE06 supercell at one k-point, with the atoms held where r²SCAN left them after a search in PBEsol, and corrected for its size, with the 4f electrons of Gd held in the core, as many as Gd³⁺ has", "program": "VASP 6.6.1, with our DFT code for the band gap and the permittivities, and pydefect 0.10.1 for the correction", "known_error": "This sort of defect wasn't checked systematically, but donors' levels deeper than 0.1 eV were 0.3 eV from measured ones on average, and anion vacancies' 0.5 eV; any level at which the 4f shell of Gd gains or loses an electron is missing, and so is any charge that needs one."}, "notes": ["Charges from +2 to −4 were calculated, in a supercell of 128 atoms whose images lie 10.6 Å apart. There, at one mean-value k-point, away from Γ, VASP relaxed 28 defect structures with PBEsol, and then, with r²SCAN, the best at each charge that the defect held. A relaxation stops, often at its first step in the second functional, once it is predicted to gain under 4 meV more in the first or 8 meV in the second, and that gain is counted. One that runs out of steps may have up to 50 meV left. The size correction (after Kumagai and Oba) uses a static permittivity of 6.5 to 9.9 by axis.", "Only the nearest neighbours are listed, so longer bonds may be left out.", "The remaining notes are on the crystal's structure and ground state.", "The measured crystal that matches it was made under high pressure, and may be only metastable at normal pressure.", "The gap in r²SCAN is typically 20 to 30% too narrow, by our tests."], "caution": "Some of these results are doubtful; see the notes after them.", "structure": {"cell": {"a": 4.177, "c": 6.535}, "sites": [["Li", "4a", 0, 0, 0], ["B", "4b", 0, 0, 0.5], ["O", "8d", 0.3412, 0.25, 0.125]], "relaxed_in": "r²SCAN", "starting_structure": "a measured one from the Crystallography Open Database"}, "values": {"host_band_gap_eV": 9.21, "stable_charges": [2, 0, -1, -2, -3, -4], "transition_levels": [{"charges": "+2/0", "above_valence_band_eV": 6.36, "below_conduction_band_eV": 2.85}, {"charges": "0/-1", "above_valence_band_eV": 7.67, "below_conduction_band_eV": 1.54}, {"charges": "-1/-2", "above_valence_band_eV": 8.19, "below_conduction_band_eV": 1.02}, {"charges": "-2/-3", "above_valence_band_eV": 8.62, "below_conduction_band_eV": 0.59}, {"charges": "-3/-4", "above_valence_band_eV": 8.91, "below_conduction_band_eV": 0.3}]}, "ground_state": {"method": "r²SCAN", "program": "our DFT code", "energy_above_hull_meV_per_atom": 0, "magnetic_order": "none"}, "notes_on_the_results": {"notes": ["VASP then ran HSE06 on seven of the defect's structures and on the perfect cell, with the atoms held. Those are the states that were stable in r²SCAN or might become so, and the hybrid hasn't tested any other charge. The valence-band top is the perfect cell's highest level, moved by r²SCAN's step from its k-point to the true top, and the gap of 9.2 eV is HSE06's by our DFT code.", "As the Fermi level rises through the gap, the defect's charge goes from +2 to 0, then −1, then −2, then −3, then −4. (+2/0) lies 6.36 eV above the valence-band top and 2.85 eV below the conduction-band bottom. It takes more than one electron at once (negative U), and there the charge +1 lies 0.16 eV higher. (0/−1) lies 7.67 eV above the valence-band top and 1.54 eV below the conduction-band bottom. (−1/−2) lies 8.19 eV above the valence-band top and 1.02 eV below the conduction-band bottom. (−2/−3) lies 8.62 eV above the valence-band top and 0.59 eV below the conduction-band bottom. (−3/−4) lies 8.91 eV above the valence-band top and 0.30 eV below the conduction-band bottom.", "Counting from the valence-band top, the study from r²SCAN's energies, in the same gap, has (+2/0) at 6.36 eV; (0/−1) at 7.70 eV; (−1/−2) at 8.24 eV; (−2/−3) at 8.63 eV; (−3/−4) at 9.06 eV.", "At a charge of +2, it has 4 O at 2.15 Å, where Li had 4 O at 1.95 Å. At a charge of 0, it has 5 O at 2.09 to 2.33 Å and 1 B at 2.42 Å, where Li had 4 O at 1.95 Å, and lies 0.5 Å off the site, and one O atom has moved 0.9 Å off its site. At a charge of −1, with one unpaired electron and 69% of the atoms' spin on one B and one Gd, it has 5 O at 2.07 to 2.40 Å and 1 B at 2.51 Å, where Li had 4 O at 1.95 Å and 1 B at 2.65 Å, and lies 0.6 Å off the site, and one B atom has moved 1.0 Å off its site. At a charge of −2, it has 6 O at 2.08 to 2.52 Å and 2 B at 2.36 to 2.42 Å, where Li had 4 O at 1.95 Å, and lies 0.6 Å off the site, and one O atom has moved 1.0 Å off its site. At a charge of −3, with one unpaired electron and 71% of the atoms' spin on one B and one Gd, it has 5 O at 2.07 to 2.47 Å and 1 B at 2.35 Å, where Li had 4 O at 1.95 Å, and lies 0.6 Å off the site, and 2 B atoms have moved 0.9 to 1.1 Å off their sites.", "The 4f electrons of Gd are held in the core, so any band edge, level or trapping that they would bring is left out. That near the conduction-band bottom, and at so high a charge, (−3/−4) may not lie in the gap at all, given the error of the correction for the cell's size.", "HSE06 often makes so wide a gap too narrow, by a few tenths of an eV or, in the widest, by over 2 eV, so levels may lie further from one edge or both than is given, and one just inside the true gap may be missed."]}, "run_times": {"this_property": ["Our DFT code, r²SCAN single point (8 atoms, 144 k-points): 5 s on 4 vCPUs (AMD EPYC).", "Our DFT code, HSE06 single point with band energies (8 atoms, 5×5×5 k-mesh, bands at 3 k-points): 12 s on 16 vCPUs (AMD EPYC).", "Our DFT code, r²SCAN single point with band energies (8 atoms, 7×7×7 k-mesh, bands at 4 k-points): 5 s on 4 vCPUs (AMD EPYC).", "Our DFT code, r²SCAN DFPT Γ-point phonons, permittivity and Born charges with their ground state (8 atoms, 144 k-points, further k-points of its own for the field's response): 16 s on 4 vCPUs (AMD EPYC).", "pydefect, finite-size charge corrections, 34 runs: 2 to 3 s each on 4 vCPUs (AMD EPYC), summing to 83 s.", "Its runs, timed or not, include those on the perfect crystal, and the semilocal search for the defect's structures."]}}